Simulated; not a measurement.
{"formula": "Ba2Au6Ge", "space_group": "P-3m1", "property": "plasma frequency and Fermi velocity", "method": {"name": "r²SCAN", "program": "The DFT code and BoltzTraP2 26.3.1", "known_error": "In our tests on 28 metals, its plasma frequencies missed the measured ones by 13% in the median and were mostly too high, most of all in the magnets Fe and FeSn, at 1.7 and 2.6 times the measured."}, "notes": ["BoltzTraP2 interpolated the bands from 126 irreducible k-points. The sums over the Fermi surface are at 300 K, without spin–orbit coupling. The plasma frequency is Drude's, unscreened. All electrons are taken to have one mean free path λ, which isn't calculated. Correlations that make electrons heavier are left out."], "values": {"plasma_frequency_eV": 4.25, "rms_fermi_velocity_1e5_m_per_s": 7.46, "resistivity_times_mean_free_path_1e-16_ohm_m2": 21.7, "lowest_plasma_frequency_eV": 3.85, "highest_plasma_frequency_eV": 4.43, "resistivity_times_mean_free_path_along_best_axis_1e-16_ohm_m2": 20.6, "resistivity_times_mean_free_path_along_worst_axis_1e-16_ohm_m2": 24.6}, "structure": {"cell": {"a": 6.398, "c": 5.954}, "sites": [["Ba", "2d", "1/3", "2/3", 0.1648], ["Au", "6i", 0.1792, 0.8208, 0.6802], ["Ge", "1a", 0, 0, 0]], "relaxed_in": "r²SCAN", "starting_structure": "a calculated one from the Alexandria database"}, "ground_state": {"method": "r²SCAN", "program": "dft", "energy_above_hull_meV_per_atom": 107, "magnetic_order": "none"}, "notes_on_the_results": {"notes": ["The plasma frequency is 4.43 eV in the ab plane and 3.85 along c, with a root mean square of 4.25. On their own k-mesh, these sums have 0.29 states per eV and atom at the Fermi level.", "The resistivity times λ is 20.6 × 10⁻¹⁶ Ω m² in the ab plane and 24.6 along c, with a harmonic mean of 21.7."]}, "run_times": {"this_property": ["r²SCAN single point with band energies (9 atoms, 252 k-points, bands at 62 k-points): 35 s on 4 vCPUs (Intel Xeon).", "r²SCAN single point with band energies, 2 runs (9 atoms, 252 k-points): 13 s (bands at 126 k-points) and 36 s (bands at 320 k-points) on 16 vCPUs (Intel Xeon).", "BoltzTraP2, band interpolation and Boltzmann transport, 2 runs (9 atoms, 5 bands): 8 s (126 irreducible k-points) and 14 s (62 irreducible k-points) on 4 vCPUs (AMD EPYC).", "Together these used 17 vCPU-minutes."]}}